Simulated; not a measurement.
{"formula": "TlSr2CoO5", "space_group": "Cmc2_1", "property": "effective masses", "method": {"name": "r²SCAN+U without spin–orbit coupling or phonons, as the bare bands' conductivity masses, averaged over each edge's carriers at 300 K", "program": "The DFT code and BoltzTraP2 26.3.1"}, "notes": ["A carrier's mass is the harmonic mean over directions.", "The distance to the next band is the least at one k-point, among the states within 0.1 eV of the edge.", "The masses are averaged over magnetic domains.", "The moments are held in their order, which a real crystal may have lost at 300 K. Another order, even of nearly the same energy, can halve or double a heavy mass.", "These masses can depend strongly on the U, and with the same U two codes differed by a quarter in one of our tests. Real carriers in such a crystal may hop as small polarons, which are left out.", "The remaining notes are on the crystal's structure and ground state.", "In our tests on oxides, the gap in r²SCAN with a U missed measured ones by 0.5 eV on average, and was about as often too wide as too narrow.", "r²SCAN+U can choose the wrong magnetic order, or give one to a crystal that really has none."], "caution": "Some of these results are doubtful; see the notes after them.", "structure": {"cell": {"a": 3.436, "b": 13.966, "c": 10.529}, "sites": [["Tl", "4a", 0, 0.2086, 0], ["Sr", "4a", 0, 0.1044, 0.3373], ["Sr", "4a", 0, 0.1441, 0.7064], ["Co", "4a", 0, 0.4754, 0.5748], ["O", "4a", 0, 0.0405, -0.006], ["O", "4a", 0, 0.2828, 0.3556], ["O", "4a", 0, 0.3285, 0.6369], ["O", "4a", 0, 0.3719, 0.02], ["O", "4a", 0, 0.49, 0.2372]], "relaxed_in": "r²SCAN+U (U = 2.3 eV on Co)", "starting_structure": "a calculated one from the Alexandria database"}, "values": {"electron_mass_mₑ": 0.61, "electron_masses_by_direction_mₑ": {"along b": 0.45, "along a": 0.61, "along c": 0.99}, "electron_density_of_states_mass_mₑ": 0.58, "effective_density_of_conduction_states_at_300_K_per_cm3": 1.1e+19, "distance_to_the_next_conduction_band_of_its_spin_eV": 0.18, "hole_mass_mₑ": 5.2, "hole_masses_by_direction_mₑ": {"along b": 2.1, "along a": 19, "along c": 24}, "hole_density_of_states_mass_mₑ": 7.1, "effective_density_of_valence_states_at_300_K_per_cm3": 4.7e+20, "distance_to_the_next_valence_band_of_its_spin_eV": 0.0}, "ground_state": {"method": "r²SCAN+U", "program": "dft", "energy_above_hull_meV_per_atom": 37, "magnetic_order": "antiferromagnetic"}, "notes_on_the_results": {"notes": ["The magnetic cell is twice as large as the crystal's primitive cell. That folds the bands, so the next band can be the same one, brought from another wavevector."], "on_the_method": {"known_error": "We have no test on magnets or on bands as narrow as its holes', whose masses depend strongly on the functional and the U, and whose real carriers often hop as small polarons."}}, "run_times": {"this_property": ["r²SCAN+U single point with band energies, 6 runs (36 atoms, 90 k-points, spin-polarised): from 51 s (bands at 42 k-points) to 11 min (bands at 320 k-points) on 16 vCPUs, summing to 28 min.", "BoltzTraP2, band interpolation and Boltzmann transport (36 atoms, 26 bands, 457 irreducible k-points): 26 s on 4 vCPUs (AMD EPYC).", "Together these used 7.4 vCPU-hours."]}}